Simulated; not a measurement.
{"title": "an adsorbed AlF taking F from the terrace, and leaving as AlF₂, on Al(111) with 1 F on the cell's terrace", "sort": "a metal adatom's uptake of a ligand, and its desorption", "process": "chemical etching, by neutral molecules or atoms in a vacuum, with no ions, light or solvent", "equation": "*AlF + *F → AlF₂(g)", "notation": "A star marks an atom or group that is bound to the metal, and (g) one molecule in the gas. The adatom is written with every ligand that touches it, whether or not that also touches the terrace.", "surface": "Al(111), with one Al adatom as *AlF, and 1 further F on the terrace in each cell (0.9 per nm²). A learned potential relaxed 240 arrangements, and DFT 3 of the lowest that have just those ligands on the adatom, a further F near it and a whole terrace. The lowest that kept those ligands and the terrace in DFT began the search for paths. But the energies count from a form that r²SCAN+rVV10 puts about 0.14 eV lower. It came from a later check, which compared the minima that DFT had already met with any new ones that a learned potential proposed and DFT relaxed, with the further F at any distance. Another may be lower still.", "series": [{"series": "A metal's adatom takes a ligand from the terrace and desorbs (the element that it takes: F; the atoms of that element that it already has: 1; its other ligands, which are O atoms: 0; the atoms of that element on the cell's terrace: 1)", "what_changes": "the metal and its face", "here": "Al on Al(111)"}, {"series": "A metal's adatom takes a ligand from the terrace and desorbs (the metal and its face: Al on Al(111); the atoms of that element that it already has: 1; its other ligands, which are O atoms: 0; the atoms of that element on the cell's terrace: 1)", "what_changes": "the element that it takes", "here": "F"}, {"series": "A metal's adatom takes a ligand from the terrace and desorbs (the metal and its face: Al on Al(111); the element that it takes: F; its other ligands, which are O atoms: 0; the atoms of that element on the cell's terrace: 1)", "what_changes": "the atoms of that element that it already has", "here": 1}, {"series": "A metal's adatom takes a ligand from the terrace and desorbs (the metal and its face: Al on Al(111); the element that it takes: F; the atoms of that element that it already has: 1; its other ligands, which are O atoms: 0)", "what_changes": "the atoms of that element on the cell's terrace", "here": 1}], "method": {"slab": "The slab was cut from the bulk crystal, with 4 atomic layers. The lowest 2 are held at the bulk's places. For this record DFT relaxed all but the 32 held atoms of the slab's 67 (Al₆₅F₂), in a periodic cell of 11.28 by 11.28 Å at 120° (1.10 nm²) that is 22.5 Å high.", "dft": "Plane-wave PAW DFT, with a cutoff of 570 eV (around which the plane waves fade out), a 3×3 mesh of k-points centred on Γ, Gaussian smearing of 0.2 eV and a dipole correction. Each gas is one molecule in a box, at the same cutoff. Structures were converged on r²SCAN+rVV10's own forces, to 0.03 eV/Å unless a doubt says otherwise, by our optimiser, in which a learned potential only chooses the next point. Each energy is then a single point with a search for lower electronic states, magnetic ones included. The values in rev-vdW-DF2 and RPBE are such single points on r²SCAN+rVV10's structures, and not those methods' own minima or saddles. RPBE has no dispersion term, so can put a state that dispersion binds, as it does a large adsorbed molecule, far too high.", "search": "Paths were searched with the potential PET-MAD (PET-MAD-S 1.6, learned from r²SCAN without spin), with D3(BJ) added. From 2 choices of reacting atoms it relaxed 95 poses with the bonds half made, tried to climb from 2 of them to saddles, and drove the bonds from 10 other starts, and found 10 paths, repeats included. The choices were of these sorts: with F pulled along the terrace; with F pulled off the terrace. 3 of the lowest paths were then tried in DFT. The record gives the lowest, preferring those without side reactions. Each saddle has a negative curvature in DFT, and was followed down on both sides. A lower path, or another reaction altogether, may exist. Beside those counts, a second search from 22 new starts, with another learned potential, offered DFT two further paths. The path that is given came from it. The path leaves out a move of over 1 Å on the terrace. So a learned potential tried 123 hops, turns and uptakes, in search of a whole route, with any minima that the terrace's symmetry or an exchange of like atoms relates taken as one. DFT sized 2 routes, by a few steps of relaxation at new minima, and across the proposed modes of new saddles.", "zero_point_terms": "They are harmonic, from the vibrations of 9 atoms at and around the reacting bonds, with all the others held.", "warnings": "The optimiser's points go through the program's interface for dynamics, which can warn of a trajectory's energy whenever the search jumps to an unrelated structure. A real change of electronic state at a given structure shows against its single point, and is then listed as a doubt."}, "known_errors": ["This sort of step hasn't been checked against measurements. In a related check of 14 measured bonds of H, O, Cl and I atoms to metals, r²SCAN+rVV10 overbound by a mean 12% (28% in the four with a halogen), where RPBE erred by 5%.", "In 25 such steps whose site and path were searched again, from other seeds and harder, the barrier moved by a mean 0.09 eV (16%). It fell by 0.1 to 0.2 eV in four, and rose by 0.1 to 0.5 eV in six. ", "Energies are electronic ones, extrapolated to no smearing, with no zero-point, thermal or entropy terms and no spin–orbit coupling. They hold for this slab and coverage, and the slab's size wasn't varied for this case.", "The adatom stands for one that a step edge, an ion or earlier etching has supplied, and the cost of making it isn't included. Real metals often etch through a thicker reacted layer, or as dimers and trimers, which weren't calculated."], "doubts": ["The leaving molecule has an open shell, for which semilocal DFT without spin–orbit coupling is less sure. That bears only on the energies to the gas.", "Some of these results are doubtful; see the notes after them."], "reacting_bonds": {"mechanism_searched": "The adatom binds one more F, which may also stay bound to the terrace. The path ends at the adsorbed AlF₂, if that has a minimum, and the desorption is then given only as an energy.", "bonds_to_form": ["Al65–F67"], "bonds_free_to_break_or_stay": ["Al52–F67", "Al63–F67"]}, "outcome": "One saddle was found on the path. The step's largest rise is from the path's end to the products apart. The barrier's saddle is that of the approach across the terrace, with the new bond's atoms still 3.6 Å apart. The barrier counts from before a move of 2.8 Å to the path's start, whose own saddle wasn't located. At the path's end the new ligand is on 1 terrace atom.", "values": [{"quantity": "barrier", "definition": "The energy of the saddle less that of the surface before the step.", "eV": {"r²SCAN+rVV10": 0.06, "rev-vdW-DF2": 0.04, "RPBE": 0.06}, "agreement": "The slab's 2 methods with dispersion span 0.02 eV.", "zero_point_term_to_add_eV": {"r²SCAN+rVV10": 0.0}}, {"quantity": "reverse barrier", "definition": "The energy of the saddle less that of the path's end.", "eV": {"r²SCAN+rVV10": 0.63, "rev-vdW-DF2": 0.53, "RPBE": 0.47}, "agreement": "The slab's 2 methods with dispersion span 0.10 eV, or 16% of r²SCAN+rVV10's value.", "zero_point_term_to_add_eV": {"r²SCAN+rVV10": -0.02}}, {"quantity": "largest rise", "definition": "Each method's own largest rise from one state to a later one, between the reactants and the products, among the states that it calculated. In r²SCAN+rVV10 it's from the path's end to the products apart.", "eV": {"r²SCAN+rVV10": 2.28, "rev-vdW-DF2": 2.12, "RPBE": 1.7}, "agreement": "The slab's 2 methods with dispersion span 0.16 eV, or 7% of r²SCAN+rVV10's value.", "zero_point_term_to_add_eV": {"r²SCAN+rVV10": -0.04}}, {"quantity": "reaction energy", "definition": "The energy of the products apart less that of the surface before the step. It's negative where the step releases energy. The surface after was relaxed from this path's end, and may not be in its lowest form.", "eV": {"r²SCAN+rVV10": 1.71, "rev-vdW-DF2": 1.63, "RPBE": 1.29}, "agreement": "The slab's 2 methods with dispersion agree on the sign, and span 0.08 eV, or 5% of r²SCAN+rVV10's value. RPBE, without dispersion, has the same sign as r²SCAN+rVV10.", "zero_point_term_to_add_eV": {"r²SCAN+rVV10": -0.03}}, {"quantity": "reaction energy before anything leaves", "definition": "The energy of the path's end less that of the surface before the step. The path's end may not be the adsorbed product's lowest form.", "eV": {"r²SCAN+rVV10": -0.57, "rev-vdW-DF2": -0.49, "RPBE": -0.41}, "agreement": "The slab's 2 methods with dispersion agree on the sign, and span 0.08 eV, or 14% of r²SCAN+rVV10's value. RPBE, without dispersion, has the same sign as r²SCAN+rVV10.", "zero_point_term_to_add_eV": {"r²SCAN+rVV10": 0.02}}, {"quantity": "desorption energy of what leaves", "definition": "The energy of the products apart less that of the path's end. It includes the surface's relaxation afterwards, and no barrier to it was searched for. The path's end may not be the adsorbed product's lowest form.", "eV": {"r²SCAN+rVV10": 2.28, "rev-vdW-DF2": 2.12, "RPBE": 1.7}, "agreement": "The slab's 2 methods with dispersion agree on the sign, and span 0.16 eV, or 7% of r²SCAN+rVV10's value. RPBE, without dispersion, has the same sign as r²SCAN+rVV10.", "zero_point_term_to_add_eV": {"r²SCAN+rVV10": -0.04}}], "rate_constants": {"about": "log₁₀ of rates in s⁻¹ over one saddle at one site, by harmonic transition-state theory. Each takes its method's energies, and r²SCAN+rVV10's quantum vibrations of the atoms that the zero-point terms cover, with those under 50 cm⁻¹ raised to that. The spread is that of the methods with dispersion. It isn't the whole error, since tunnelling, other paths, anharmonic motion and the other atoms' entropy are left out. None is given where a barrier is too low for the theory, or from a molecule that the method binds by under 3kT. They haven't been checked against measurements, and aren't rates of growth or etching.", "tables": [{"of": "From the surface before the step over the saddle. The products lie above this saddle, so the whole step can be far slower.", "rates": [{"celsius": 25, "log10_per_second": {"r²SCAN+rVV10": 11.3, "rev-vdW-DF2": 11.6, "RPBE": 11.2}, "spread_in_decades": 0.3}, {"celsius": 250, "log10_per_second": {"r²SCAN+rVV10": 11.7, "rev-vdW-DF2": 11.9, "RPBE": 11.7}, "spread_in_decades": 0.2}, {"celsius": 600, "log10_per_second": {"r²SCAN+rVV10": 11.9, "rev-vdW-DF2": 12.0, "RPBE": 11.9}, "spread_in_decades": 0.1}]}, {"of": "Backwards from the path's end over the saddle.", "rates": [{"celsius": 25, "log10_per_second": {"r²SCAN+rVV10": 2.7, "rev-vdW-DF2": 4.4, "RPBE": 5.4}, "spread_in_decades": 1.7}, {"celsius": 250, "log10_per_second": {"r²SCAN+rVV10": 7.3, "rev-vdW-DF2": 8.3, "RPBE": 8.8}, "spread_in_decades": 1.0}, {"celsius": 600, "log10_per_second": {"r²SCAN+rVV10": 9.8, "rev-vdW-DF2": 10.3, "RPBE": 10.7}, "spread_in_decades": 0.5}]}]}, "notes": ["A separate search found no form of the adsorbed product that lies more than 0.05 eV below the path's end in r²SCAN+rVV10."], "states": {"about": "All of these are r²SCAN+rVV10's, unless a key names another method. An atom's number is its place in the cell, and a bonded neighbour is any atom within about 1.3 times the sum of the covalent radii, which at a saddle can be a mere contact. Energies count from the surface before the step, with any arriving gas far away. An imaginary wavenumber is from DFT's curvature along a direction that the optimiser's model gave, so its size is a lower limit. Bader's charges are left out where their basins were doubtful, and on a slab with covalent bonds between like atoms, where their signs can mislead. Löwdin's are on another scale, and are too positive by the electrons that their orbitals miss, as their mean shows. Atoms' moments are Hirshfeld's. Where a molecule has no bound empty level, its LUMO is a state of its box. The dipole is the whole cell's, and is positive where its positive end is on top.", "in_order": [{"state": "the surface before the step", "is": "a minimum", "energy_eV": 0.0, "lengths_Å": {"Al65–F67": 6.51, "Al52–F67": 3.51, "Al63–F67": 1.68}, "bonded_neighbours_Å": {"Al52": "9 Al at 2.77 to 2.87", "Al63": "F67 1.68, 9 Al at 2.86 to 3.09", "Al65": "F66 1.65, Al57 2.63, Al60 2.63, Al56 2.63", "F67": "Al63 1.68"}, "loewdin_charges_e": {"Al52": 0.07, "Al63": 0.54, "Al65": 0.76, "F67": -0.53, "mean of all atoms": 0.05}, "work_function_eV": 5.04, "dipole_e_Å": -0.57}, {"state": "the path's start", "is": "a minimum", "energy_eV": 0.02, "lengths_Å": {"Al65–F67": 4.35, "Al52–F67": 1.68, "Al63–F67": 3.51}}, {"state": "the saddle", "is": "a saddle", "energy_eV": 0.06, "lengths_Å": {"Al65–F67": 3.6, "Al52–F67": 1.69, "Al63–F67": 3.5}, "angles_deg": {"Al52–F67–Al65": 88, "Al63–F67–Al65": 128}, "imaginary_wavenumber_per_cm": 30, "bonded_neighbours_Å": {"Al52": "F67 1.69, 9 Al at 2.82 to 3.13", "Al63": "9 Al at 2.77 to 2.84", "Al65": "F66 1.65, Al56 2.57, Al57 2.58, Al53 2.89, Al60 3.14", "F67": "Al52 1.69"}, "loewdin_charges_e": {"Al52": 0.55, "Al63": 0.06, "Al65": 0.78, "F67": -0.53, "mean of all atoms": 0.05}, "work_function_eV": 5.02, "dipole_e_Å": -0.55, "other_bonds_since_the_reactants": "Al53–Al65 formed"}, {"state": "the path's end", "is": "a minimum", "energy_eV": -0.57, "lengths_Å": {"Al65–F67": 1.79, "Al52–F67": 1.91, "Al63–F67": 3.67}, "bonded_neighbours_Å": {"Al52": "F67 1.91, 10 Al at 2.77 to 2.96", "Al63": "9 Al at 2.77 to 2.84", "Al65": "F66 1.65, F67 1.79, Al53 2.63, Al56 2.63, Al52 2.84", "F67": "Al65 1.79, Al52 1.91"}, "loewdin_charges_e": {"Al52": 0.34, "Al63": 0.05, "Al65": 1.04, "F67": -0.48, "mean of all atoms": 0.05}, "work_function_eV": 4.72, "dipole_e_Å": -0.35, "other_bonds_since_the_reactants": "Al52–Al65 and Al53–Al65 formed, and Al57–Al65 and Al60–Al65 parted"}, {"state": "the surface after the step", "is": "a minimum", "bonded_neighbours_Å": {"Al52": "9 Al at 2.82 to 2.83", "Al63": "9 Al at 2.82 to 2.83"}, "loewdin_charges_e": {"Al52": 0.05, "Al63": 0.05, "mean of all atoms": 0.05}, "work_function_eV": 4.14, "dipole_e_Å": 0.0}, {"state": "the leaving gas", "is": "a molecule of AlF₂", "lengths_Å": {"Al65–F67": 1.64}, "bonded_neighbours_Å": {"Al65": "F67 1.64, F66 1.64", "F67": "Al65 1.64"}, "bader_charges_e": {"Al65": 1.78, "F67": -0.89}, "loewdin_charges_e": {"Al65": 1.23, "F67": -0.54, "mean of all atoms": 0.05}, "moments_muB": {"molecule": 1.0, "Al65": 0.87}, "homo_lumo_gap_eV": {"r²SCAN+rVV10": 2.51}}]}, "structures": {"about": "Positions in Å of the reacting groups and the atoms that hold them, with the vacuum along +z. The minima and saddles are r²SCAN+rVV10's. The slab is periodic in its plane, so two bonded atoms may be printed a cell apart.", "the path's start": "Al52 1.40 4.07 13.27; Al53 2.80 6.54 12.87; Al56 4.18 4.02 12.90; Al57 5.64 6.60 12.92; Al60 7.12 4.02 12.94; Al63 -0.01 1.62 12.83; Al65 5.63 4.89 14.92; F66 5.64 4.94 16.57; F67 1.36 4.05 14.95", "the saddle": "Al52 1.38 4.06 13.29; Al53 2.88 6.51 12.97; Al56 4.16 3.89 12.83; Al57 5.73 6.66 12.88; Al60 6.95 4.12 13.01; Al63 -0.04 1.64 12.84; Al65 4.73 5.35 14.86; F66 4.75 5.36 16.51; F67 1.38 4.02 14.97", "the path's end": "Al52 1.34 4.03 13.10; Al53 2.79 6.60 12.94; Al56 4.30 4.00 12.94; Al57 5.65 6.52 12.91; Al60 7.07 4.07 12.90; Al63 -0.01 1.62 12.87; Al65 3.13 5.06 15.05; F66 3.53 5.29 16.63; F67 1.58 4.17 14.99"}, "notes_on_the_results": {"doubts": ["At the saddle none of the step's own bonds is clearly forming or breaking: each is either well beyond a bond's length or little changed by the unstable mode, in which Al65 moves most. So it's either a very loose saddle or that of another motion on the way, such as a group's turning. Values that rest on it are this path's, and a better path may lie lower."]}, "run_times": ["search for an adatom's site with the learned potential PET-MAD and D3(BJ), 2 runs (67 atoms): 253 to 590 s each on 16 vCPUs (AMD EPYC, Intel Xeon).", "r²SCAN+rVV10 relaxation, with the learned potential PET-MAD choosing the steps, 7 runs (64 to 67 atoms): 45 to 135 s each on 16 vCPUs (AMD EPYC).", "r²SCAN+rVV10 single point, with a search for lower electronic states, 10 runs (64 to 67 atoms): 119 to 308 s each on 16 vCPUs (AMD EPYC, AMD EPYC 9755).", "r²SCAN+rVV10 relaxations of a molecule in the DFT code, from several shapes and spins (3 atoms): 200 s on 8 vCPUs (AMD EPYC).", "search for the step's paths with the learned potential PET-MAD and D3(BJ) (67 atoms): 499 s on 16 vCPUs (AMD EPYC).", "starts for a second search with the learned potential PET-MAD and D3(BJ) (67 atoms): 408 s on 8 vCPUs (AMD EPYC).", "searches for saddles and their ends with a learned potential, and not DFT, 6 runs (67 atoms): 13 to 59 s each on one shared H100.", "single points on a second search's paths with the learned potential PET-MAD and D3(BJ) (67 atoms): 35 s on 4 vCPUs (AMD EPYC).", "r²SCAN+rVV10 search for saddles and their ends in the DFT code, with the learned potential PET-MAD choosing the steps (67 atoms): 1,552 s on 16 vCPUs (AMD EPYC).", "r²SCAN+rVV10 relaxation of a molecule in the DFT code, with the learned potential PET-MAD choosing the steps, 2 runs (3 atoms): 40 to 74 s each on 8 vCPUs (AMD EPYC).", "r²SCAN+rVV10 single point of a molecule in the DFT code, with a search for lower electronic states, 2 runs (3 atoms): 33 to 43 s each on 8 vCPUs (AMD EPYC).", "rev-vdW-DF2 single point of a molecule in the DFT code, with a search for lower electronic states (3 atoms): 20 s on 8 vCPUs (AMD EPYC).", "RPBE single point of a molecule in the DFT code, with a search for lower electronic states (3 atoms): 13 s on 8 vCPUs (AMD EPYC).", "rev-vdW-DF2 single point, with a search for lower electronic states, 2 runs (67 atoms): 97 to 164 s each on 16 vCPUs (AMD EPYC, AMD EPYC 9755).", "RPBE single point, with a search for lower electronic states, 2 runs (67 atoms): 102 to 129 s each on 16 vCPUs (AMD EPYC, AMD EPYC 9755).", "rev-vdW-DF2 single points on 3 structures in the DFT code, with a search for lower electronic states (67 atoms): 421 s on 16 vCPUs (AMD EPYC 9755).", "RPBE single points on 3 structures in the DFT code, with a search for lower electronic states (67 atoms): 393 s on 16 vCPUs (AMD EPYC 9755).", "r²SCAN+rVV10 force constants by finite differences in the DFT code, 4 runs (64 to 67 atoms): 373 to 963 s each on 16 vCPUs (AMD EPYC, AMD EPYC 9755).", "r²SCAN+rVV10 force constants by finite differences in the DFT code (3 atoms): 154 s on 8 vCPUs (AMD EPYC).", "relaxations with a learned potential, and not DFT (67 atoms): 1 s on one shared H100.", "r²SCAN+rVV10 rough relaxation of a proposed saddle across its mode in the DFT code, with the learned potential PET-MAD choosing the steps, 4 runs (67 atoms): 63 to 104 s each on 16 vCPUs (AMD EPYC 9755).", "r²SCAN+rVV10 rough relaxation of a proposed minimum in the DFT code, with the learned potential PET-MAD choosing the steps (67 atoms): 86 s on 16 vCPUs (AMD EPYC 9755)."]}